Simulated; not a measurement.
{"material": "P4/mmm TiAl(101) on Pm-3m CuAu₃(111)", "family": "joints between two conductors", "design": {"substrate": "CuAu3", "film": "TiAl", "fit": 1}, "method": "One abrupt interface between two stoichiometric slabs in vacuum, at 0 K, with the film strained to the substrate. Indices are on the axes of each space group's standard setting. Each crystal was relaxed beforehand in r²SCAN+rVV10 in VASP. The learned potential PET-MAD ranked its faces and endings, and with D3 chose the arrangement, and but for magnetic metals and some other magnets set the film's thinning and inner displacements and each slab's far face, which DFT holds as they are. r²SCAN+rVV10 in our DFT code (PAW, 480 eV, dipole correction) relaxed up to 6 Å on each side of the interface, and the same atoms of each slab alone, for up to three pairs of endings. The values are those of the pair with the highest work of separation less the cost of its two cuts, which is the potential's less what the bare slabs gain in DFT.", "check_against_measurements": {"summary": "The works were compared with published values for 30 pairs. The 6 pairs of solid elements, whose values rest on estimated surface energies, were 0.27 J/m² off (root mean square), but the 24 of a metal on a carbide, nitride or boride, mostly measured as liquid drops and then raised by 28% (the median by which the solid metals' calculated surface energies exceed their liquids' measured surface tensions), were 1.3 J/m² too high on average, and their differences hardly beat predicting none (1.15 against 1.26 J/m²). The work functions of 41 faces, nearly all of elements, were 0.31 eV off, and 0.11 eV too low on average. Works between other compounds, and the distance, are unchecked. About a fifth of the library was added after this comparison: most of its magnets, ordered alloys and semimetals, every crystal of over 24 atoms, and those with Pr, Nd or a noble gas.", "properties": {"work of separation": {"bar": "missed, with an error in a change of 1.18 J/m², against a bar of 0.45 and 1.44 for predicting no change", "least_change_taken_as_resolved": "1.45 J/m²"}, "contact potential": {"bar": "missed, with an error in a change of 0.41 eV, against a bar of 0.30 and 0.82 for predicting no change", "least_change_taken_as_resolved": "0.45 eV"}}}, "warnings": ["Nothing tests how far the two crystals would react in time, or whether this interface could be grown. Other faces, endings or oxygen contents can give very different values."], "substrate": {"formula": "CuAu3", "space_group": "Pm-3m", "lattice_lengths_A": [3.999, 3.999, 3.999], "face": "(111)", "cells_in_the_ending": 1, "outer_planes_before_relaxing": "CuAu₃, CuAu₃ at 2.3 Å", "on_the_relaxed_bare_face": "each element's outermost atom lies at a depth of 0.0 Å for Au and 0.2 Å for Cu", "bare_work_function_eV": 5.17}, "film": {"formula": "TiAl", "space_group": "P4/mmm", "lattice_lengths_A": [2.806, 2.806, 4.061], "face": "(101)", "cells_in_the_ending": 1, "outer_planes_before_relaxing": "TiAl, TiAl at 2.3 Å", "on_the_relaxed_bare_face": "each element's outermost atom lies at a depth of 0.0 Å for Al and 0.1 Å for Ti", "note": "The lattice lengths are the unstrained crystal's, and the bare levels the strained film's.", "bare_work_function_eV": 4.42}, "fit": "2 cells of TiAl(101) on 1 of CuAu₃(111), with [010] along [10-1], in 27.7 Å² and 40 atoms; the film is strained by +0.8% and −0.8% in the plane and +0.1% along its normal", "values": {"work_of_separation_J_per_m2": 3.5, "shortest_distance_across_A": 2.68, "contact_potential_eV": -0.75}, "standard_errors": {}, "definitions": {"work_of_separation_J_per_m2": "The energy to part the interface into two relaxed slabs, with the film still strained.", "shortest_distance_across_A": "The shortest distance between an atom of the substrate and one of the film.", "contact_potential_eV": "The film's work function less the substrate's, on the bare faces that join."}, "search": ["the learned potential PET-MAD, with D3's dispersion, relaxed 32 placings, and has a work of separation of 3.68 J/m² for this one", "CuAu₃ ends, before relaxing and in one cell of its face, in CuAu₃, CuAu₃ at 2.3 Å", "TiAl ends, before relaxing and in one cell of its face, in TiAl, TiAl at 2.3 Å", "TiAl's (101) is (111) on the fcc-like axes that are often used for it"], "other_endings": [], "bonding": "shortest distance across 2.68 Å (Al–Au, the film's atom first); contacts within 1.17 times their covalent radii and 0.7 Å of both atoms' shortest: Al–Au 14.4 per nm² at 2.68–2.70 Å, Al–Cu 7.2 per nm² at 2.68–2.69 Å, Ti–Cu 3.6 per nm² at 2.75 Å, Ti–Au 18.1 per nm² at 2.76–2.81 Å", "structure": {"cell_A": [[5.655, 0.0, 0.0], [-2.828, 4.897, 0.0], [0.0, 0.0, 34.56]], "symbols": "Cu Au Au Au Cu Au Au Au Cu Au Au Au Cu Au Au Au Cu Au Au Au Ti Al Ti Al Ti Al Ti Al Ti Al Ti Al Ti Al Ti Al Ti Al Ti Al", "substrate_atoms": 20, "positions_from_the_learned_potential_A": [[0.0, 3.27, 7.07], [4.26, 0.8, 6.89], [2.83, 3.29, 6.89], [1.4, 0.81, 6.89], [5.65, 0.0, 9.25], [1.42, 2.45, 9.27], [2.83, 0.01, 9.27], [4.23, 2.45, 9.27], [2.83, 1.63, 11.57], [-1.41, 4.08, 11.57], [-0.0, 1.63, 11.57], [1.41, 4.08, 11.57], [0.0, 3.27, 13.88], [4.24, 0.81, 13.88], [2.84, 3.27, 13.89], [1.42, 0.83, 13.89], [2.83, 4.88, 16.17], [1.42, 2.45, 16.23], [-0.0, 4.88, 16.24], [-1.39, 2.43, 16.23], [2.85, 3.09, 27.54], [4.26, 0.63, 27.67], [0.02, 1.5, 25.26], [1.43, 3.95, 25.29], [2.85, 4.81, 22.97], [1.43, 2.36, 22.97], [2.85, 3.22, 20.68], [4.26, 0.77, 20.7], [0.02, 1.59, 18.44], [1.45, 4.06, 18.36], [0.02, 3.09, 27.54], [1.43, 0.63, 27.67], [2.85, 1.5, 25.26], [-1.39, 3.95, 25.29], [0.02, 4.81, 22.97], [4.26, 2.36, 22.97], [0.02, 3.22, 20.66], [1.43, 0.77, 20.69], [2.84, 1.59, 18.47], [-1.42, 4.06, 18.36]], "relaxed_positions_A": [[0.0, 3.27, 7.07], [4.26, 0.8, 6.89], [2.83, 3.29, 6.89], [1.4, 0.81, 6.89], [5.65, 0.0, 9.25], [1.42, 2.45, 9.27], [2.83, 0.01, 9.27], [4.23, 2.45, 9.27], [2.83, 1.63, 11.57], [-1.41, 4.08, 11.57], [0.0, 1.63, 11.57], [1.41, 4.08, 11.57], [-0.0, 3.27, 13.85], [4.23, 0.81, 13.88], [2.83, 3.26, 13.87], [1.41, 0.82, 13.88], [2.82, 4.89, 16.21], [1.41, 2.45, 16.21], [-0.01, 4.89, 16.23], [-1.4, 2.43, 16.21], [2.85, 3.08, 27.56], [4.26, 0.61, 27.69], [0.02, 1.49, 25.28], [1.43, 3.94, 25.31], [2.85, 4.79, 23.0], [1.43, 2.35, 23.0], [2.84, 3.24, 20.68], [4.26, 0.78, 20.7], [0.01, 1.6, 18.45], [1.45, 4.07, 18.35], [0.02, 3.08, 27.56], [1.43, 0.61, 27.69], [2.85, 1.49, 25.28], [-1.4, 3.94, 25.31], [0.02, 4.79, 23.0], [4.26, 2.35, 23.0], [0.01, 3.24, 20.66], [1.42, 0.78, 20.7], [2.84, 1.6, 18.47], [-1.43, 4.06, 18.35]], "largest_force_eV_per_A": 0.025}, "run_times": ["structure search with the learned potential PET-MAD and D3 (40 atoms): 105 s on 16 vCPUs (AMD EPYC).", "r²SCAN+rVV10 relaxation of a slab in our DFT code, 3 runs (20 to 40 atoms): 23 to 93 s each on 16 vCPUs (AMD EPYC, Intel Xeon).", "r²SCAN+rVV10 single point of a slab in our DFT code, 3 runs (20 to 40 atoms): 24 to 192 s each on 16 vCPUs (AMD EPYC, Intel Xeon)."]}